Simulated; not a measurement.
{"formula": "Ca2TeSe", "space_group": "P4/mmm", "property": "spin–orbit splittings at the band edges", "method": {"name": "r²SCAN with spin–orbit coupling", "program": "dft", "known_error": "In our tests on 11 semiconductors with no atom heavier than tellurium, r²SCAN's split-off energies were typically 5% under the measured ones (in Carrier and Wei, arXiv:cond-mat/0403409), while its gaps are usually too narrow, and its spin splittings have had only one test against measurement (Sakano et al., arXiv:1205.3005)."}, "notes": ["The bands, and so the gap, were made self-consistent with spin–orbit coupling, with no atom moved.", "The crystal has an inversion, which with time reversal keeps every level twofold, so no band's spins are split.", "The remaining notes are on the crystal's structure and ground state.", "The gap in r²SCAN+rVV10 is typically 20 to 30% too narrow, by our tests.", "With spin–orbit coupling a gap in r²SCAN+rVV10 is usually too narrow, so it needn't be nearer the real one than the gap without."], "caution": "The crystal's structure or ground state is in some doubt; see the notes after the results.", "structure": {"cell": {"a": 4.345, "c": 6.145}, "sites": [["Ca", "1a", 0, 0, 0], ["Ca", "1d", 0.5, 0.5, 0.5], ["Te", "1b", 0, 0, 0.5], ["Se", "1c", 0.5, 0.5, 0]], "relaxed_in": "r²SCAN+rVV10", "starting_structure": "a calculated one from the Alexandria database"}, "values": {"r²SCAN_gap_without_the_coupling_eV": 2.11, "r²SCAN_gap_with_the_coupling_eV": 1.89, "valence_top_at": "Γ", "conduction_bottom_at": "Γ", "valence_split_off_energy_eV": 0.66, "valence_spin_splitting_meV": 0, "valence_spin_splitting_coefficient_α_eV_Å": 0, "conduction_spin_splitting_meV": 0, "conduction_spin_splitting_coefficient_α_eV_Å": 0}, "ground_state": {"method": "r²SCAN+rVV10", "program": "dft", "energy_above_hull_meV_per_atom": 49, "magnetic_order": "none"}, "notes_on_the_results": {"notes": ["Without the coupling, the valence edge at Γ has three levels within 32 meV. With it, the second pair of levels there lies 42 meV lower than the first, and the third 678 meV lower. That fits one threefold level which the crystal field has split, with a split-off energy of 657 meV, though the levels' orbitals weren't examined.", "Without the coupling, the conduction edge isn't a threefold level that lies clear of the other bands, so it gets no split-off energy.", "The remaining notes are on the crystal's structure and ground state.", "Another structure of this formula, one from Alexandria in space group R-3m, lies 28 meV per atom below the crystal."]}, "run_times": {"this_property": ["r²SCAN single point, 2 runs (4 atoms): 4 s (72 k-points) and 6 s (360 k-points) on 4 vCPUs (AMD EPYC).", "r²SCAN single point with band energies, 2 runs (4 atoms, 72 k-points): 6 s (bands at 13 k-points) and 8 s (bands at 78 k-points) on 4 vCPUs (AMD EPYC).", "r²SCAN+SOC single point with band energies (4 atoms, 72 k-points, with a search for the band edges over many further k-points): 6 s on 16 vCPUs (AMD EPYC).", "Together these used 3.2 vCPU-minutes."]}}